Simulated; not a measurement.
{"series": "Responses to fields and strains: Hf0.5Zr0.5O2 with 4 X on cation sites and 2 anion vacancies, in a cell of 32 formula units, as a (111) film at +2% strain", "what_changes": "the element X", "about": "These values are gathered from the members' own records, and the series may have further members that aren't given here. A pair of members is compared in the methods that have both. The methods disagree on it if two put it in opposite orders, each by more than any stated margin, and it's otherwise too close to tell if one is within that margin. Signs are counted likewise. A percentage is null where the mean size is within the margin. Agreement between methods doesn't show that they're right.", "quantities": [{"quantity": "the polar phase's static permittivity normal to the film", "methods_and_checks": ["DFT, for one domain at 0 K, from structures that the learned potential PET-MAD proposed. Each functional has its own relaxations. Against measurements, the static permittivity of stress-free cells in r²SCAN+rVV10 had errors of −31 to +145% (8 values) in HfO2 and its alloys and −11 to +27% (6 values) in ZrO2 and its alloys."], "members": [{"member": "Al", "note": "No value in r²SCAN+rVV10. It relaxed to a structure nearer to the tetragonal phase."}, {"member": "Y", "note": "In every method the polar cell lies 28 to 30% of the way from the pure phase to the tetragonal phase, so its piezoelectric constants can be far from an undistorted one's. The polar phase's ions don't respond linearly to fields of ±1 MV/cm in r²SCAN+rVV10, so its linear values may hold only for much smaller ones.", "r²SCAN+rVV10": 27.8, "r²SCAN": 30.6, "PBEsol": 30.2}, {"member": "La", "note": "In every method the polar cell lies 28 to 30% of the way from the pure phase to the tetragonal phase, so its piezoelectric constants can be far from an undistorted one's. The polar phase's ions don't respond linearly to fields of ±1 MV/cm in r²SCAN+rVV10, so its linear values may hold only for much smaller ones.", "r²SCAN+rVV10": 27.7, "PBEsol": 28.6, "LDA": 26.2}, {"member": "Gd", "note": "In every method the polar cell lies 28 to 30% of the way from the pure phase to the tetragonal phase, so its piezoelectric constants can be far from an undistorted one's. The polar phase's ions don't respond linearly to fields of ±1 MV/cm in r²SCAN+rVV10, so its linear values may hold only for much smaller ones.", "r²SCAN+rVV10": 30.4, "r²SCAN": 33.6, "PBEsol": 35.5}, {"member": "Ga", "note": "In every method the polar cell lies 35 to 38% of the way from the pure phase to the tetragonal phase, so its piezoelectric constants can be far from an undistorted one's.", "r²SCAN+rVV10": 29.3, "r²SCAN": 28.5, "PBEsol": 30.8, "LDA": 31.6}, {"member": "Sc", "note": "In every method the polar cell lies 32 to 33% of the way from the pure phase to the tetragonal phase, so its piezoelectric constants can be far from an undistorted one's.", "r²SCAN+rVV10": 29.2, "r²SCAN": 28.1, "PBEsol": 30.1}], "agreement": {"margin": 0.3, "all methods": {"on_each_member's_sign": {"agree": 5, "disagree": 0}, "on_each_pair's_order": {"agree": 6, "disagree": 2, "too_close_to_tell": 2}}, "PBEsol against r²SCAN+rVV10": {"on_each_member's_sign": {"agree": 5, "disagree": 0}, "on_each_pair's_order": {"agree": 7, "disagree": 0, "too_close_to_tell": 3}, "mean_difference": 2.16, "mean_absolute_difference_as_percent_of_the_mean_size": 7.5, "mean_absolute_difference_in_changes_between_members_as_percent_of_their_mean_size": 143.5}, "r²SCAN against r²SCAN+rVV10": {"on_each_member's_sign": {"agree": 4, "disagree": 0}, "on_each_pair's_order": {"agree": 3, "disagree": 2, "too_close_to_tell": 1}, "mean_difference": 1.03, "mean_absolute_difference_as_percent_of_the_mean_size": 6.8, "mean_absolute_difference_in_changes_between_members_as_percent_of_their_mean_size": 208.9}, "LDA against r²SCAN+rVV10": {"on_each_member's_sign": {"agree": 2, "disagree": 0}, "on_each_pair's_order": {"agree": 1, "disagree": 0}, "mean_difference": 0.4, "mean_absolute_difference_as_percent_of_the_mean_size": 6.7, "mean_absolute_difference_in_changes_between_members_as_percent_of_their_mean_size": 237.5}}}, {"quantity": "the polar phase's e33, in C/m²", "methods_and_checks": ["DFT, for one domain at 0 K, from structures that the learned potential PET-MAD proposed. Each functional has its own relaxations. Signs are for an axis along the polarisation, as counted from the fluorite structure. This quantity wasn't checked against measurements in HfO2 or ZrO2."], "members": [{"member": "Al", "note": "No value in r²SCAN+rVV10. It relaxed to a structure nearer to the tetragonal phase."}, {"member": "Y", "note": "In every method the polar cell lies 28 to 30% of the way from the pure phase to the tetragonal phase, so its piezoelectric constants can be far from an undistorted one's. The polar phase's ions don't respond linearly to fields of ±1 MV/cm in r²SCAN+rVV10, so its linear values may hold only for much smaller ones.", "r²SCAN": -0.46, "PBEsol": -0.32}, {"member": "La", "note": "In every method the polar cell lies 28 to 30% of the way from the pure phase to the tetragonal phase, so its piezoelectric constants can be far from an undistorted one's. The polar phase's ions don't respond linearly to fields of ±1 MV/cm in r²SCAN+rVV10, so its linear values may hold only for much smaller ones.", "PBEsol": -0.65, "LDA": -0.37}, {"member": "Gd", "note": "In every method the polar cell lies 28 to 30% of the way from the pure phase to the tetragonal phase, so its piezoelectric constants can be far from an undistorted one's. The polar phase's ions don't respond linearly to fields of ±1 MV/cm in r²SCAN+rVV10, so its linear values may hold only for much smaller ones.", "r²SCAN": -0.58, "PBEsol": -0.17}, {"member": "Ga", "note": "In every method the polar cell lies 35 to 38% of the way from the pure phase to the tetragonal phase, so its piezoelectric constants can be far from an undistorted one's.", "r²SCAN": -1.68, "PBEsol": -1.54, "LDA": -1.56}, {"member": "Sc", "note": "In every method the polar cell lies 32 to 33% of the way from the pure phase to the tetragonal phase, so its piezoelectric constants can be far from an undistorted one's.", "r²SCAN": -1.24, "PBEsol": -0.55}]}, {"quantity": "the polar phase's d33 with its plane clamped, in pm/V", "methods_and_checks": ["DFT, for one domain at 0 K, from structures that the learned potential PET-MAD proposed. Each functional has its own relaxations. Signs are for an axis along the polarisation, as counted from the fluorite structure. This quantity wasn't checked against measurements in HfO2 or ZrO2."], "members": [{"member": "Al", "note": "No value in r²SCAN+rVV10. It relaxed to a structure nearer to the tetragonal phase."}, {"member": "Y", "note": "In every method the polar cell lies 28 to 30% of the way from the pure phase to the tetragonal phase, so its piezoelectric constants can be far from an undistorted one's. The polar phase's ions don't respond linearly to fields of ±1 MV/cm in r²SCAN+rVV10, so its linear values may hold only for much smaller ones.", "r²SCAN": 6.08, "PBEsol": 4.1}, {"member": "La", "note": "In every method the polar cell lies 28 to 30% of the way from the pure phase to the tetragonal phase, so its piezoelectric constants can be far from an undistorted one's. The polar phase's ions don't respond linearly to fields of ±1 MV/cm in r²SCAN+rVV10, so its linear values may hold only for much smaller ones.", "PBEsol": 0.28, "LDA": 1.1}, {"member": "Gd", "note": "In every method the polar cell lies 28 to 30% of the way from the pure phase to the tetragonal phase, so its piezoelectric constants can be far from an undistorted one's. The polar phase's ions don't respond linearly to fields of ±1 MV/cm in r²SCAN+rVV10, so its linear values may hold only for much smaller ones.", "r²SCAN": 9.49, "PBEsol": 8.01}, {"member": "Ga", "note": "In every method the polar cell lies 35 to 38% of the way from the pure phase to the tetragonal phase, so its piezoelectric constants can be far from an undistorted one's.", "r²SCAN": 0.61, "PBEsol": 1.75, "LDA": 1.78}, {"member": "Sc", "note": "In every method the polar cell lies 32 to 33% of the way from the pure phase to the tetragonal phase, so its piezoelectric constants can be far from an undistorted one's.", "r²SCAN": 4.97, "PBEsol": 8.03}]}, {"quantity": "the tetragonal phase's static permittivity normal to the film, with its fourfold axis at about 55° to the film's normal", "methods_and_checks": ["DFT, for one domain at 0 K, from structures that the learned potential PET-MAD proposed. Each functional has its own relaxations. Against measurements, the static permittivity of stress-free cells in r²SCAN+rVV10 had errors of −31 to +145% (8 values) in HfO2 and its alloys and −11 to +27% (6 values) in ZrO2 and its alloys."], "members": [{"member": "Al", "note": "In every method the tetragonal cell has distorted with the cell's own period, and only 29 to 43% of the Hf and Zr that could have eight bonds keep them. That can halve its permittivity.", "r²SCAN+rVV10": 23.0, "PBEsol": 27.3}, {"member": "Y", "note": "In every method the tetragonal cell has distorted with the cell's own period, and only 29 to 43% of the Hf and Zr that could have eight bonds keep them. That can halve its permittivity.", "r²SCAN+rVV10": 23.4, "r²SCAN": 24.2, "PBEsol": 25.0, "LDA": 23.5}, {"member": "La", "note": "In every method the tetragonal cell has distorted with the cell's own period, and only 33 to 43% of the Hf and Zr that could have eight bonds keep them. That can halve its permittivity.", "r²SCAN+rVV10": 29.4, "r²SCAN": 41.3, "PBEsol": 29.5, "LDA": 27.8}, {"member": "Gd", "note": "In every method the tetragonal cell has distorted with the cell's own period, and only 24 to 33% of the Hf and Zr that could have eight bonds keep them. That can halve its permittivity. The tetragonal phase's ions don't respond linearly to fields of ±1 MV/cm in r²SCAN+rVV10, so its linear values may hold only for much smaller ones.", "r²SCAN+rVV10": 25.5, "r²SCAN": 27.3, "PBEsol": 28.9, "LDA": 27.3}, {"member": "Ga", "note": "In every method the tetragonal cell has distorted with the cell's own period, and only 29 to 38% of the Hf and Zr that could have eight bonds keep them. That can halve its permittivity.", "r²SCAN+rVV10": 30.9, "PBEsol": 34.4, "LDA": 28.7}, {"member": "Sc", "note": "In every method the tetragonal cell has distorted with the cell's own period, and only 33 to 43% of the Hf and Zr that could have eight bonds keep them. That can halve its permittivity.", "r²SCAN+rVV10": 26.7, "r²SCAN": 26.3, "PBEsol": 27.2, "LDA": 25.2}], "agreement": {"margin": 0.3, "all methods": {"on_each_member's_sign": {"agree": 6, "disagree": 0}, "on_each_pair's_order": {"agree": 12, "disagree": 2, "too_close_to_tell": 1}}, "PBEsol against r²SCAN+rVV10": {"on_each_member's_sign": {"agree": 6, "disagree": 0}, "on_each_pair's_order": {"agree": 12, "disagree": 2, "too_close_to_tell": 1}, "mean_difference": 2.23, "mean_absolute_difference_as_percent_of_the_mean_size": 8.4, "mean_absolute_difference_in_changes_between_members_as_percent_of_their_mean_size": 54.2}, "LDA against r²SCAN+rVV10": {"on_each_member's_sign": {"agree": 5, "disagree": 0}, "on_each_pair's_order": {"agree": 9, "disagree": 1}, "mean_difference": -0.68, "mean_absolute_difference_as_percent_of_the_mean_size": 5.3, "mean_absolute_difference_in_changes_between_members_as_percent_of_their_mean_size": 51.3}, "r²SCAN against r²SCAN+rVV10": {"on_each_member's_sign": {"agree": 4, "disagree": 0}, "on_each_pair's_order": {"agree": 5, "disagree": 1}, "mean_difference": 3.53, "mean_absolute_difference_as_percent_of_the_mean_size": 14.2, "mean_absolute_difference_in_changes_between_members_as_percent_of_their_mean_size": 197.4}}}, {"quantity": "the monoclinic phase's static permittivity normal to the film, with its long axis (when stress-free) at about 55° to the film's normal, its twofold axis at about 55° to the film's normal and the normal within its obtuse angle", "methods_and_checks": ["DFT, for one domain at 0 K, from structures that the learned potential PET-MAD proposed. Each functional has its own relaxations. Against measurements, the static permittivity of stress-free cells in r²SCAN+rVV10 had errors of −31 to +145% (8 values) in HfO2 and its alloys and −11 to +27% (6 values) in ZrO2 and its alloys."], "members": [{"member": "Al", "note": "Its own record lists a doubt. The monoclinic phase's ions don't respond linearly to fields of ±1 MV/cm in r²SCAN+rVV10, so its linear values may hold only for much smaller ones.", "r²SCAN+rVV10": 23.2, "PBEsol": 27.5}, {"member": "Y", "r²SCAN+rVV10": 19.6, "r²SCAN": 20.0, "PBEsol": 20.4, "LDA": 19.3}, {"member": "La", "r²SCAN+rVV10": 21.3, "r²SCAN": 21.7, "PBEsol": 22.0, "LDA": 20.8}, {"member": "Gd", "r²SCAN+rVV10": 19.8, "r²SCAN": 20.2, "PBEsol": 20.6, "LDA": 19.5}, {"member": "Ga", "r²SCAN+rVV10": 20.0, "r²SCAN": 20.7, "PBEsol": 20.8, "LDA": 19.6}, {"member": "Sc", "r²SCAN+rVV10": 20.3, "r²SCAN": 20.6, "PBEsol": 21.1, "LDA": 20.1}], "agreement": {"margin": 0.2, "all methods": {"on_each_member's_sign": {"agree": 6, "disagree": 0}, "on_each_pair's_order": {"agree": 12, "disagree": 0, "too_close_to_tell": 3}}, "PBEsol against r²SCAN+rVV10": {"on_each_member's_sign": {"agree": 6, "disagree": 0}, "on_each_pair's_order": {"agree": 13, "disagree": 0, "too_close_to_tell": 2}, "mean_difference": 1.37, "mean_absolute_difference_as_percent_of_the_mean_size": 6.6, "mean_absolute_difference_in_changes_between_members_as_percent_of_their_mean_size": 78.9}, "r²SCAN against r²SCAN+rVV10": {"on_each_member's_sign": {"agree": 5, "disagree": 0}, "on_each_pair's_order": {"agree": 7, "disagree": 0, "too_close_to_tell": 3}, "mean_difference": 0.44, "mean_absolute_difference_as_percent_of_the_mean_size": 2.2, "mean_absolute_difference_in_changes_between_members_as_percent_of_their_mean_size": 20.5}, "LDA against r²SCAN+rVV10": {"on_each_member's_sign": {"agree": 5, "disagree": 0}, "on_each_pair's_order": {"agree": 8, "disagree": 0, "too_close_to_tell": 2}, "mean_difference": -0.34, "mean_absolute_difference_as_percent_of_the_mean_size": 1.7, "mean_absolute_difference_in_changes_between_members_as_percent_of_their_mean_size": 17.9}}}]}